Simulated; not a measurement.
{"formula": "Sr2Pt4BiAs3", "space_group": "P-4m2", "property": "plasma frequency and Fermi velocity", "method": {"name": "r²SCAN", "program": "The DFT code and BoltzTraP2 26.3.1", "known_error": "In our tests on 28 metals, its plasma frequencies missed the measured ones by 13% in the median and were mostly too high, most of all in the magnets Fe and FeSn, at 1.7 and 2.6 times the measured."}, "notes": ["BoltzTraP2 interpolated the bands from 252 irreducible k-points. The sums over the Fermi surface are at 300 K, without spin–orbit coupling. The plasma frequency is Drude's, unscreened. All electrons are taken to have one mean free path λ, which isn't calculated. Correlations that make electrons heavier are left out."], "values": {"plasma_frequency_eV": 3.83, "rms_fermi_velocity_1e5_m_per_s": 5.13, "resistivity_times_mean_free_path_1e-16_ohm_m2": 19.1, "lowest_plasma_frequency_eV": 2.81, "highest_plasma_frequency_eV": 4.25, "resistivity_times_mean_free_path_along_best_axis_1e-16_ohm_m2": 15.2, "resistivity_times_mean_free_path_along_worst_axis_1e-16_ohm_m2": 39.1}, "structure": {"cell": {"a": 4.525, "c": 10.43}, "sites": [["Sr", "2g", 0, 0.5, 0.2356], ["Pt", "1a", 0, 0, 0], ["Pt", "1b", 0.5, 0.5, 0], ["Pt", "2g", 0, 0.5, 0.6467], ["Bi", "1c", 0.5, 0.5, 0.5], ["As", "1d", 0, 0, 0.5], ["As", "2g", 0, 0.5, 0.88]], "relaxed_in": "r²SCAN", "starting_structure": "a calculated one from the Alexandria database"}, "ground_state": {"method": "r²SCAN", "program": "dft", "energy_above_hull_meV_per_atom": 130, "magnetic_order": "none"}, "notes_on_the_results": {"notes": ["The plasma frequency is 4.25 eV in the ab plane and 2.81 along c, with a root mean square of 3.83. On their own k-mesh, these sums have 0.46 states per eV and atom at the Fermi level.", "The resistivity times λ is 15.2 × 10⁻¹⁶ Ω m² in the ab plane and 39.1 along c, with a harmonic mean of 19.1."]}, "run_times": {"this_property": ["r²SCAN single point with band energies (10 atoms, 216 k-points, bands at 50 k-points): 30 s on 4 vCPUs (AMD EPYC).", "r²SCAN single point with band energies, 4 runs (10 atoms, 216 k-points): from 16 s (bands at 105 k-points) to 40 s (bands at 320 k-points) on 16 vCPUs (AMD EPYC), summing to 2.0 min.", "BoltzTraP2, band interpolation and Boltzmann transport, 3 runs (10 atoms, 5 bands): from 4 s (50 irreducible k-points) to 5 s (252 irreducible k-points) on 4 vCPUs (Intel Xeon), summing to 14 s.", "Together these used 35 vCPU-minutes."]}}